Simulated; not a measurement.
{"formula": "Cs2PaCl6", "space_group": "P-3m1", "property": "orbital make-up of the electronic states", "method": {"name": "r²SCAN+rVV10, with Löwdin's projections of the states", "program": "our DFT code", "known_error": "In our tests on 61 crystals, our DFT code and VASP agreed within 0.05 eV on a centre and 1 point on a share nine times in ten, but another choice of orbitals often changes a share by 10 to 60% of itself, and typically moves a centre by 0.1 eV, or by 0.3 for an early metal's d and 0.7 for a metal's p."}, "notes": ["Our DFT code projects the states on free atoms' orbitals, made orthogonal by Löwdin's method, and our own script averages over energy, so counts and shares are approximate.", "A shell's centre is the mean energy of the middle 80% of its filled states, over all its element's atoms, and its marks are the means around their 10% and 90% points. Its count includes its share of the bonds, so a formally empty shell has one too.", "Energies are from the valence-band top, and states are counted down to −12 eV, or −17 for Cs 5p, Pa 6d and Cl 3p. A shell may have gaps between its marks, so its centre is a mean and needn't be a level. Weight in a distant band can pull a mark far out, and the centre too.", "In reality the 5f states of Pa are much changed by spin–orbit coupling and by correlation, which are left out, so their figures are only a rough guide.", "The shares of the highest filled and the lowest empty state are means over any states that are degenerate with them. Those within 0.3 eV can differ, since a flatter band nearby can outweigh that state.", "The rest of the states lies in shells that aren't named, such as most elements' outer s, or in no orbital, as between the atoms. Most metals' empty p shells aren't projected on, so their neighbours' counts and shares take in part of that weight.", "The empty d shell of Cs isn't projected on, so the other atoms' shares take in part of that weight.", "The d shell of Pa is wide enough to take in part of the neighbours' states, so its weight in the filled states can be too high.", "These states are calculated without spin–orbit coupling, which would split Cs 5p.", "The remaining notes are on the crystal's structure and ground state.", "Few compounds of Pa have been made, so a missing competing phase is likelier than usual.", "A partly filled 5f shell has several states in r²SCAN, and a calculation can end in one that is up to 0.1 eV per atom above the lowest, with another gap and another ranking of the magnetic orders.", "r²SCAN puts the filled 5f levels of protactinium too high and the empty ones too low, so the real gap may be much wider than r²SCAN's, as it was by 1.5 to 2 eV in our tests of three dioxides.", "With spin–orbit coupling a gap in r²SCAN+rVV10 is usually too narrow, so it needn't be nearer the real one than the gap without.", "r²SCAN+rVV10 can choose the wrong magnetic order, or give one to a crystal that really has none."], "caution": "The crystal's structure or ground state is in some doubt; see the notes after the results.", "structure": {"cell": {"a": 7.47, "c": 5.975}, "sites": [["Cs", "2d", "1/3", "2/3", 0.2631], ["Pa", "1a", 0, 0, 0], ["Cl", "6i", 0.1703, 0.8297, 0.7555]], "relaxed_in": "r²SCAN+rVV10", "starting_structure": "a calculated one, made by putting other elements into a structure from the Materials Project or the Crystallography Open Database and relaxing it with the learned potential PET-OMat"}, "values": {"filled_shells": {"Cs 5p": {"electrons_per_atom": 6.0, "centre_eV": -8.81, "lower_mark_eV": -8.9, "upper_mark_eV": -8.6}, "Pa 6d": {"electrons_per_atom": 2.2, "centre_eV": null, "lower_mark_eV": null, "upper_mark_eV": -4.3}, "Pa 5f": {"electrons_per_atom": 1.8, "centre_eV": -1.66, "lower_mark_eV": -4.1, "upper_mark_eV": 0.0}, "Cl 3p": {"electrons_per_atom": 5.4, "centre_eV": -4.09, "lower_mark_eV": -5.1, "upper_mark_eV": -3.3}}, "shares_within_0.3_eV_of_the_valence_band_top_percent": {"Pa 5f": 100}, "shares_within_0.3_eV_of_the_conduction_band_bottom_percent": {"Pa 5f": 86, "Cl 3p": 10, "the rest": 4}, "shares_of_the_highest_filled_state_percent": {"Pa 5f": 100}, "shares_of_the_lowest_empty_state_percent": {"Pa 5f": 88, "Cl 3p": 8, "the rest": 4}, "other_spins_edge_below_the_valence_band_top_eV": 3.13, "other_spins_edge_above_the_conduction_band_bottom_eV": 0.39, "top_and_bottom_have_opposite_spins": false}, "ground_state": {"method": "r²SCAN+rVV10", "program": "our DFT code", "energy_above_hull_meV_per_atom": 0, "magnetic_order": "ferromagnetic", "kind_of_order_is_decided_in_this_method": false}, "notes_on_the_results": {"notes": ["Part of Pa 6d lies far down, among the s bands, which pull its lower mark down to −16.4 eV, and can pull its centre too, which comes out at −7.08 eV, so neither is given as a value.", "The highest energy at which Cs 5p holds most of the states is −8.73 eV, and the next band begins 3.20 eV above that.", "The remaining notes are on the crystal's structure and ground state.", "The ground state's moments on protactinium are the spins alone, without the orbital moments that spin–orbit coupling brings. The real moments on protactinium, and their order, may be quite different, or they may vanish.", "The magnetic order is undecided, since the lowest states are too close to rank with confidence."]}, "run_times": {"this_property": ["Our DFT code, r²SCAN+rVV10 single point with density of states (9 atoms, 80 k-points, 810-point k-mesh for the density of states, spin-polarised): 34 s on 16 vCPUs (Intel Xeon)."]}}